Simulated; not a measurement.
{"material": "Sc₅Sn₃ on ZnO(0001)", "family": "contacts to zinc oxide and gallium oxide", "design": {"semiconductor": "ZnO", "face": "(0001)", "contact": "Sc5Sn3"}, "name": "Sc₅Sn₃ on ZnO(0001)", "semiconductor": "ZnO", "semiconductor_face": "(0001)", "contact": "Sc5Sn3", "contact_structure": "relaxed from COD 8104090", "contact_space_group": "P6_3/mcm", "spin": "none, so any magnetic order is left out", "terminating_element": null, "segregated_element": null, "method": "Periodic cells of alternating semiconductor and contact, each with two interfaces and its own orientation of the contact, which takes the strain. The learned potential PET-MAD chose each cell's endings and arrangement. Our DFT code then relaxed all but the semiconductor's middle in r²SCAN (PAW, 480 eV). The potential searched the cell twice, on slabs with 6 and with 12 Å of the contact, and the first structure was kept unless the second was over 0.02 J/m² lower by that potential. A barrier joins r²SCAN's Fermi level to the bulk's HSE06 band edges through the electrostatic potential in that middle, with spin–orbit coupling in the valence edge. It is the named face's, and the interface energy is the mean of that face's and the opposite one's. The interface energy is against the bulk semiconductor and the strained contact, whose strain energy is the learned potential's, at the chemical potentials given, which are in the middle of any range that is left free, and against the pure element for any added atoms. That with no reservoir has each cell at the potentials that favour it least, of those that the two crystals allow. A relaxation has settled once its forces are under 0.12 eV/Å and the next step promises under 0.03 eV, or once they are under 0.35 eV/Å and two steps have gained under 0.03 eV.", "check_against_measurements": {"summary": "This method failed its comparison with measurements on such contacts. Against published electron barriers of 28 contacts on ZnO and β-Ga₂O₃, it was 0.57 eV off (root mean square), and 0.28 eV too low on average. The difference between two contacts was 0.75 eV off, which is worse than the 0.25 eV of predicting none, as it makes barriers vary with the metal far more than measured ones do. Compounds and interface energies are unchecked. That comparison came before the search was made to favour stoichiometric faces, and a rerun of most of its cases was still worse than predicting none. The calculated gaps of ZnO and β-Ga₂O₃ are only 2.50 and 4.19 eV, against a measured 3.35 (as quoted in Allen's thesis, University of Canterbury, 2008) and 4.88 (as quoted by Mock et al., Physical Review B 96, 245205, 2017), so hole barriers are probably too low. So these values are this method's, and aren't known to be a real contact's.", "properties": {}}, "notes": ["on this polar face the barrier is rough, as the potential's slope in the semiconductor's middle is followed in a straight line to the face", "every interface is clean and at 0 K; the search lets the outer 3 to 4 Å of each crystal mix, which for a reactive metal can take up most or all of the contact, as that may be only 11 Å thick", "the search is short and can miss the lowest arrangement, and the barriers have no image lowering or band bending", "the k-mesh is shifted to leave out the zone's centre, so states at a band's very edge aren't sampled; a negative barrier means that the Fermi level lies in the band, and its size is rough", "VASP supplied the band edges' small steps from the k-mesh to the true extrema, and the spin–orbit shift", "in choosing the cells, any more or less O than a stoichiometric face has was priced at whichever end of the semiconductor's range of chemical potentials favours it least", "the search could add or remove outer atoms, so the element that meets the contact needn't be the one that usually ends this face"], "caution": "Some of these results are doubtful; see the notes after them.", "electron_barrier_eV": 0.02, "hole_barrier_eV": 2.47, "hse06_band_gap_eV": 2.5, "interface_energy_J_per_m2": -4.44, "interface_energy_with_no_reservoir_J_per_m2": -2.67, "values_are": "means over the cells", "cells_without_a_result": 0, "barrier_standard_error_eV": 0.27, "barrier_standard_error_is": "from the 0.27 eV by which such a contact's cells usually scatter", "chemical_potentials_against_the_elements_eV": {"Zn": -1.64, "O": -1.64, "Sc": -0.66, "Sn": -1.1}, "cells": [{"contact_face": "(0001)", "contact_strains_percent": [1.7, 1.7], "area_angstrom2": 63.6, "formula": "O63Sc24Sn12Zn56", "electron_barrier_eV": 0.02, "hole_barrier_eV": 2.47, "interface_energy_J_per_m2": -4.44, "rough_electron_barrier_at_the_opposite_face_eV": null, "depth_of_the_deepest_atom_whose_bonding_differs_from_the_bulks_angstrom": 5.2, "k_mesh": [4, 4, 1], "largest_force_eV_per_angstrom": 0.076, "relaxation_settled": true, "thickest_mixed_layer_angstrom": 2.8, "contact_atoms": 36, "contact_atoms_over_3.6_angstrom_from_the_semiconductors": 12, "structure_from_the_learned_potential": {"lattice_angstrom": [[-1.619, 8.415, 0.0], [-6.478, -5.61, 0.0], [-1.925, 0.846, 35.651]], "species": ["Sn", "Sn", "Sn", "Sn", "Sn", "Sc", "Sc", "Sc", "O", "O", "O", "O", "O", "O", "O", "Sc", "Sc", "Sc", "Sc", "Sc", "O", "Zn", "Zn", "Zn", "Zn", "Zn", "Zn", "Zn", "O", "O", "O", "O", "O", "O", "O", "Zn", "Zn", "Zn", "Zn", "Zn", "Zn", "Zn", "O", "O", "O", "O", "O", "O", "O", "Zn", "Zn", "Zn", "Zn", "Zn", "Zn", "Zn", "O", "O", "O", "O", "O", "O", "O", "Zn", "Zn", "Zn", "Zn", "Zn", "Zn", "Zn", "O", "O", "O", "O", "O", "O", "O", "Zn", "Zn", "Zn", "Zn", "Zn", "Zn", "Zn", "O", "O", "O", "O", "O", "O", "O", "Zn", "Zn", "Zn", "Zn", "Zn", "Zn", "Zn", "O", "O", "O", "O", "O", "O", "O", "Zn", "Zn", "Zn", "Zn", "Zn", "Zn", "Zn", "Zn", "Zn", "Zn", "Zn", "Zn", "Zn", "Zn", "O", "O", "O", "O", "O", "O", "Sc", "Sc", "Sc", "Sc", "Sc", "O", "O", "O", "O", "O", "Sc", "O", "Sc", "O", "Sc", "Sc", "Sn", "Sn", "Sn", "Sn", "Sc", "Sc", "Sn", "Sn", "Sn", "Sc", "Sc", "Sc", "Sc", "Sc"], "cartesian_positions_angstrom": [[-5.96, -6.06, -18.706], [-2.592, 0.606, -19.375], [-1.583, 0.095, -15.801], [-6.657, -0.577, -16.317], [-4.157, 1.396, -16.473], [-3.377, 1.608, -13.642], [-3.043, 4.659, -12.601], [-6.683, -2.893, -14.464], [-5.005, -2.844, -13.172], [-4.384, -0.109, -13.187], [-3.888, 6.479, -13.142], [-7.061, 2.059, -13.384], [-4.349, 3.21, -13.038], [-1.374, 1.647, -13.023], [-0.955, 4.338, -13.015], [-6.132, 3.71, -12.376], [-0.947, -0.384, -12.833], [-6.277, 0.301, -12.483], [-3.8, -1.614, -11.762], [-0.796, 2.939, -11.483], [-2.49, 3.581, -10.933], [-5.79, -4.333, -9.991], [-3.554, 1.132, -10.166], [-6.272, 1.813, -10.089], [-4.811, 4.695, -10.072], [-1.688, 5.457, -10.086], [-1.565, -0.716, -10.113], [-5.528, -0.734, -9.949], [-6.437, -3.769, -8.204], [-3.252, 1.811, -8.296], [-4.937, -0.924, -8.074], [-1.644, 4.741, -8.213], [-6.472, 1.886, -8.086], [-1.622, -0.902, -8.135], [-4.823, 4.663, -8.131], [-1.637, 2.811, -7.689], [-6.487, -5.608, -7.45], [-4.799, 2.774, -7.515], [-3.248, 5.642, -7.474], [-4.853, -2.805, -7.498], [-3.272, -0.011, -7.492], [-6.55, 0.031, -7.397], [-4.864, -2.806, -5.54], [-6.494, 0.005, -5.469], [-3.244, 0.004, -5.541], [-4.841, 2.801, -5.555], [-0.003, 0.011, -5.51], [-1.624, 2.811, -5.668], [-3.244, 5.615, -5.529], [-6.507, -3.713, -4.906], [-1.642, 4.641, -4.894], [-4.857, -0.937, -4.888], [-6.467, 1.893, -4.884], [-1.625, -0.932, -4.886], [-3.21, 1.882, -4.905], [-4.868, 4.668, -4.895], [-6.478, -3.74, -2.929], [-1.619, 4.675, -2.929], [-4.858, -0.935, -2.929], [-6.478, 1.87, -2.929], [-1.619, -0.935, -2.929], [-3.239, 1.87, -2.929], [-4.858, 4.675, -2.929], [-4.858, -2.805, -2.296], [-6.478, 0.0, -2.296], [-3.239, 0.0, -2.296], [-4.858, 2.805, -2.296], [0.0, 0.0, -2.296], [-1.619, 2.805, -2.296], [-3.239, 5.61, -2.296], [-4.858, -2.805, -0.316], [-6.478, 0.0, -0.316], [-3.239, 0.0, -0.316], [-4.858, 2.805, -0.316], [0.0, 0.0, -0.316], [-1.619, 2.805, -0.316], [-3.239, 5.61, -0.316], [-6.478, -3.74, 0.316], [-1.619, 4.675, 0.316], [-4.858, -0.935, 0.316], [-6.478, 1.87, 0.316], [-1.619, -0.935, 0.316], [-3.239, 1.87, 0.316], [-4.858, 4.675, 0.316], [-6.478, -3.74, 2.296], [-1.619, 4.675, 2.296], [-4.858, -0.935, 2.296], [-6.478, 1.87, 2.296], [-1.619, -0.935, 2.296], [-3.239, 1.87, 2.296], [-4.858, 4.675, 2.296], [-4.858, -2.805, 2.929], [-6.478, 0.0, 2.929], [-3.239, 0.0, 2.929], [-4.858, 2.805, 2.929], [0.0, 0.0, 2.929], [-1.619, 2.805, 2.929], [-3.239, 5.61, 2.929], [-4.886, -2.836, 4.944], [-6.497, 0.027, 4.9], [-3.241, -0.008, 4.953], [-4.839, 2.864, 4.885], [-0.003, 0.001, 4.979], [-1.634, 2.744, 4.947], [-3.242, 5.615, 4.929], [-6.493, -3.744, 5.607], [-1.626, 4.641, 5.448], [-4.894, -0.939, 5.52], [-6.421, 1.877, 5.582], [-1.623, -0.948, 5.596], [-3.286, 1.901, 5.638], [-4.86, 4.684, 5.662], [-6.177, -0.846, 7.738], [-3.75, 0.36, 7.621], [-3.95, -2.19, 7.665], [-3.315, 5.24, 7.836], [-2.143, 2.453, 7.982], [-5.134, 2.578, 7.683], [-7.616, 2.549, 7.664], [-1.601, 4.369, 7.47], [-1.305, -1.126, 7.684], [-6.706, -3.927, 7.921], [-7.708, 1.341, 9.966], [-6.142, -1.325, 9.769], [-5.052, 2.042, 9.616], [-6.254, -3.366, 9.811], [-1.368, 5.029, 10.653], [-1.553, -0.909, 9.767], [-4.881, 0.201, 10.31], [-4.244, 3.743, 10.389], [-2.081, 2.961, 10.15], [-3.311, 5.49, 10.015], [-6.174, 4.306, 10.533], [-3.062, -0.079, 10.914], [-0.573, 0.735, 10.961], [-6.765, 2.484, 11.28], [-6.19, 0.413, 11.849], [-2.278, 1.601, 11.702], [-4.41, 2.555, 12.044], [-5.959, -0.015, 13.778], [-4.476, 3.206, 13.887], [-4.102, -2.498, 14.678], [-1.851, 4.098, 13.466], [-7.352, 2.454, 14.7], [-2.709, 0.02, 14.295], [-2.832, 5.872, 15.633], [-6.923, -2.936, 15.487], [0.276, 2.805, 18.864], [-6.838, -0.483, 17.152], [-4.826, 4.98, 19.703], [-5.975, 4.025, 16.922], [-3.9, -1.18, 17.557], [-2.883, 3.232, 18.025], [-2.373, 8.674, 20.064], [-5.652, -0.687, 20.927]]}, "structure_relaxed_in_r2scan": {"lattice_angstrom": [[-1.619, 8.415, 0.0], [-6.478, -5.61, 0.0], [-2.246, 1.091, 35.807]], "species": ["Sn", "Sn", "Sn", "Sn", "Sn", "Sc", "Sc", "Sc", "O", "O", "O", "O", "O", "O", "O", "Sc", "Sc", "Sc", "Sc", "Sc", "O", "Zn", "Zn", "Zn", "Zn", "Zn", "Zn", "Zn", "O", "O", "O", "O", "O", "O", "O", "Zn", "Zn", "Zn", "Zn", "Zn", "Zn", "Zn", "O", "O", "O", "O", "O", "O", "O", "Zn", "Zn", "Zn", "Zn", "Zn", "Zn", "Zn", "O", "O", "O", "O", "O", "O", "O", "Zn", "Zn", "Zn", "Zn", "Zn", "Zn", "Zn", "O", "O", "O", "O", "O", "O", "O", "Zn", "Zn", "Zn", "Zn", "Zn", "Zn", "Zn", "O", "O", "O", "O", "O", "O", "O", "Zn", "Zn", "Zn", "Zn", "Zn", "Zn", "Zn", "O", "O", "O", "O", "O", "O", "O", "Zn", "Zn", "Zn", "Zn", "Zn", "Zn", "Zn", "Zn", "Zn", "Zn", "Zn", "Zn", "Zn", "Zn", "O", "O", "O", "O", "O", "O", "Sc", "Sc", "Sc", "Sc", "Sc", "O", "O", "O", "O", "O", "Sc", "O", "Sc", "O", "Sc", "Sc", "Sn", "Sn", "Sn", "Sn", "Sc", "Sc", "Sn", "Sn", "Sn", "Sc", "Sc", "Sc", "Sc", "Sc"], "cartesian_positions_angstrom": [[-5.562, -6.787, -18.763], [-2.993, 0.649, -19.149], [-1.584, 0.254, -15.869], [-6.329, -1.187, -17.022], [-4.532, 1.129, -16.594], [-3.396, 1.824, -13.894], [-3.029, 4.817, -12.415], [-6.782, -2.737, -14.543], [-5.208, -2.682, -13.031], [-4.367, 0.098, -13.203], [-3.935, 6.607, -13.182], [-7.114, 2.138, -13.427], [-4.278, 3.415, -13.104], [-1.464, 1.824, -13.09], [-0.978, 4.58, -13.078], [-6.138, 3.816, -12.499], [-1.016, -0.212, -12.915], [-6.263, 0.471, -12.45], [-3.877, -1.521, -11.829], [-0.662, 3.082, -11.634], [-2.333, 3.733, -10.872], [-5.934, -4.361, -10.076], [-3.503, 0.992, -10.108], [-6.187, 1.885, -10.07], [-4.927, 4.802, -10.092], [-1.587, 5.445, -10.005], [-1.607, -0.902, -10.131], [-5.502, -0.762, -9.906], [-6.446, -3.809, -8.222], [-3.24, 1.8, -8.278], [-4.941, -0.917, -8.026], [-1.624, 4.745, -8.139], [-6.449, 1.896, -8.084], [-1.613, -0.929, -8.126], [-4.846, 4.676, -8.149], [-1.62, 2.798, -7.716], [-6.482, -5.626, -7.456], [-4.781, 2.797, -7.532], [-3.261, 5.621, -7.474], [-4.884, -2.821, -7.521], [-3.25, -0.026, -7.48], [-6.53, 0.054, -7.37], [-4.864, -2.815, -5.547], [-6.492, 0.006, -5.441], [-3.236, -0.003, -5.525], [-4.83, 2.802, -5.558], [0.004, 0.003, -5.505], [-1.619, 2.801, -5.668], [-3.247, 5.606, -5.516], [-6.506, -3.719, -4.913], [-1.64, 4.631, -4.904], [-4.853, -0.948, -4.895], [-6.454, 1.898, -4.886], [-1.615, -0.941, -4.888], [-3.205, 1.879, -4.912], [-4.871, 4.665, -4.899], [-6.478, -3.74, -2.929], [-1.619, 4.675, -2.929], [-4.858, -0.935, -2.929], [-6.478, 1.87, -2.929], [-1.619, -0.935, -2.929], [-3.239, 1.87, -2.929], [-4.858, 4.675, -2.929], [-4.858, -2.805, -2.296], [-6.478, 0.0, -2.296], [-3.239, 0.0, -2.296], [-4.858, 2.805, -2.296], [0.0, 0.0, -2.296], [-1.619, 2.805, -2.296], [-3.239, 5.61, -2.296], [-4.858, -2.805, -0.316], [-6.478, 0.0, -0.316], [-3.239, 0.0, -0.316], [-4.858, 2.805, -0.316], [0.0, 0.0, -0.316], [-1.619, 2.805, -0.316], [-3.239, 5.61, -0.316], [-6.478, -3.74, 0.316], [-1.619, 4.675, 0.316], [-4.858, -0.935, 0.316], [-6.478, 1.87, 0.316], [-1.619, -0.935, 0.316], [-3.239, 1.87, 0.316], [-4.858, 4.675, 0.316], [-6.478, -3.74, 2.296], [-1.619, 4.675, 2.296], [-4.858, -0.935, 2.296], [-6.478, 1.87, 2.296], [-1.619, -0.935, 2.296], [-3.239, 1.87, 2.296], [-4.858, 4.675, 2.296], [-4.858, -2.805, 2.929], [-6.478, 0.0, 2.929], [-3.239, 0.0, 2.929], [-4.858, 2.805, 2.929], [0.0, 0.0, 2.929], [-1.619, 2.805, 2.929], [-3.239, 5.61, 2.929], [-4.834, -2.83, 4.923], [-6.441, 0.055, 4.887], [-3.157, -0.05, 4.916], [-4.741, 2.836, 4.86], [0.069, 0.02, 4.914], [-1.571, 2.759, 4.907], [-3.192, 5.628, 4.924], [-6.429, -3.755, 5.676], [-1.564, 4.646, 5.456], [-4.82, -0.936, 5.58], [-6.358, 1.952, 5.518], [-1.514, -0.907, 5.634], [-3.186, 1.829, 5.596], [-4.809, 4.7, 5.568], [-6.183, -0.749, 7.734], [-4.389, 1.076, 7.755], [-3.725, -1.363, 7.887], [-3.422, 5.255, 7.782], [-2.169, 2.508, 7.858], [-5.416, 3.623, 7.785], [-7.166, 1.769, 7.837], [-1.617, 4.438, 7.475], [-1.04, -1.202, 7.582], [-6.724, -3.763, 7.644], [-7.482, 1.18, 9.722], [-5.942, -1.479, 9.717], [-4.283, 1.966, 10.823], [-6.24, -3.483, 9.486], [-1.256, 4.838, 10.495], [-1.449, -1.029, 9.642], [-4.714, 0.028, 10.422], [-4.344, 3.968, 10.836], [-1.764, 2.834, 9.95], [-3.211, 5.379, 9.933], [-6.068, 3.858, 9.688], [-2.89, -0.356, 10.935], [-0.454, 0.602, 10.775], [-6.773, 2.416, 11.2], [-6.298, 0.328, 11.825], [-2.279, 1.52, 11.407], [-5.731, 3.787, 12.297], [-6.236, -0.088, 13.744], [-5.13, 3.518, 14.096], [-4.216, -2.16, 14.995], [-2.334, 4.056, 13.224], [-7.722, 2.201, 14.737], [-3.224, 0.762, 14.546], [-2.907, 5.483, 15.8], [-7.123, -3.405, 14.706], [0.026, 3.116, 19.482], [-6.63, -1.268, 16.655], [-4.824, 4.718, 19.376], [-6.807, 4.324, 17.188], [-3.991, -0.931, 18.022], [-2.465, 2.547, 17.606], [-2.786, 8.926, 20.241], [-5.923, -0.174, 21.105]]}}], "notes_on_the_results": {"why_null": "Values of rough_electron_barrier_at_the_opposite_face_eV that aren't known to be sound are left out.", "notes": ["in cell 1 one or more of the contact's atoms have at least four O neighbours, as in their oxide, which the mixed layer's thickness can miss; the barrier is that of this reacted interface", "in cell 1 the two interfaces together hold much more O than the semiconductor's formula gives, as the search could add and remove atoms; a real contact with less O to draw on could have another barrier", "at electron barriers under 0.37 eV the Fermi level is inside r²SCAN's own conduction band, whose electrons may hold the barrier up", "in its cell the two crystals have mixed, so the interface isn't abrupt: the barrier there is that of the mixed layer found, and not of the contact's own crystal and face, and the interface energy includes the heat of that reaction, as far as this thin cell and short search let it go", "the search could add or remove atoms at the chemical potentials given, as if from a reservoir, and the interface energy includes what that gained; had the two crystals been their only source, with pure elements left over, the same cells would give −2.67 J/m², or less if those elements reacted in turn", "in cell 1 the thin contact has sheared, changed its structure or lost its order, as most atoms in its middle have left its crystal's sites, and the interface energy includes what that gained"]}, "run_times": ["structure search with the learned potential PET-MAD (155 atoms): 775 s on 16 vCPUs (AMD EPYC).", "r²SCAN relaxation in our DFT code (155 atoms): 333 s on 16 vCPUs (AMD EPYC).", "r²SCAN single point in our DFT code (155 atoms): 665 s on 16 vCPUs (AMD EPYC).", "structure search with the learned potential PET-MAD (169 atoms): 1,065 s on 16 vCPUs (AMD EPYC)."]}